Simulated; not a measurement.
{"fragment": "SiH2Br2", "formula": "SiH2Br2", "face": "Mo(110)", "about": "Part of a network of reactions for the thermal atomic layer deposition of Mo on itself. The slab was cut from the crystal at rev-vdW-DF2's lattice (a = 3.149 Å), and is 6.7 Å thick, with its lowest 50% of atoms held. In rev-vdW-DF2's tests of this slab with Cl, CO and an adatom, a finer k-mesh than the energies' moved an energy of adsorption by up to 0.03 eV (1.5%), a wider cell (where the site was the same) by 0.02 eV (0.8%), and more held layers by 0.02 eV (0.9%), where the percentages are of those energies' mean size. ", "method": "Plane-wave PAW DFT. rev-vdW-DF2 made the structures and vibrations, from starts that learned potentials proposed, and r²SCAN+rVV10, optB88-vdW and RPBE are single points on those structures. optB88-vdW is close kin to rev-vdW-DF2, so their agreement shows little, and RPBE has no dispersion, so it binds large fragments too weakly. A star marks what is adsorbed. Each fragment is alone in its cell on a clean face, where a film that grows is crowded and rough. Energies are electronic, with no zero-point energy unless they say so. The slab is Mo64, with its lowest 32 atoms held, in a cell of 1.12 nm² by 25 Å, with a dipole correction. Its k-mesh is 2×2 shifted for structures and 3×3 for energies, which are extrapolated from a Gaussian smearing of 0.2 eV. Each energy had a search for lower electronic states. rev-vdW-DF2's also tested for a magnet, and the other methods have spin only where it found one. Free molecules and solids were relaxed in rev-vdW-DF2 too, in cells and meshes of their own, and each method has one cutoff for them and the slab. Atoms count as bonded within 1.22 times the sum of their covalent radii plus 0.1 Å, and hollows of different stacking aren't told apart. Wavenumbers are with the slab held still, so by the reduced mass the stretch of a bond to one of its atoms is too low, by up to about half where that atom is much the lighter.", "search": "The learned potential PET-MAD relaxed 112 starts, which were made by bringing the free molecule down onto the face, so a form that lies behind a barrier isn't among them. It then tried 64 changes to the lowest. Another learned potential relaxed 144 more starts. DFT relaxed 5 of the proposed structures.", "known_errors": ["Against 9 binding energies of H, O and small molecules on Ru, Rh and Ir, derived from measurements, the mean absolute error was 0.33 eV (29% of the mean size) in rev-vdW-DF2, 0.49 (43%) in r²SCAN+rVV10, 0.33 (29%) in optB88-vdW and 0.29 (25%) in RPBE. In rev-vdW-DF2, all of them were too strong. RPBE's error is mostly that of NH₃ and two alkanes, which it binds too weakly or not at all. In rev-vdW-DF2, 7 differences between them of over 0.2 eV (0.61 on average) were 25% off, and 100% had the right sign. So rev-vdW-DF2 missed our pass mark (0.2 eV and 25%, with differences under 50% off and 85% right in sign). Trends between faces are barely tested. No measured case had a halogen, a precursor or a large ligand, or was on Mo or a compound.", "A random 75 early fragments were searched again, about three times as hard and from another seed. In rev-vdW-DF2 that found a state over 0.1 eV lower (3% of a mean formation energy) in 6 of them, by at most 0.8 eV. The larger ones among them had had about 50 to 65 starts on PET-MAD, where later ones have 112."], "first_starts_that_became_something_else_on_PET-MAD": {"SiH* + 2 Br* + H*": 41, "SiBr* + Br* + 2 H*": 32, "SiHBr* + Br* + H*": 11, "SiH2* + 2 Br*": 1}, "adsorption_energy_eV": {"reaction": "SiH2Br2(g) → SiH2Br2*", "rev-vdW-DF2": -2.72, "r²SCAN+rVV10": -3.03, "optB88-vdW": -2.58, "RPBE": -1.64, "range": "1.39 eV, 56% of their mean size (0.45 eV without RPBE)", "signs": "agree"}, "formation_energy_eV": {"reaction": "2 HBr(g) + SiH4(g) → SiH2Br2* + 2 H2(g)", "rev-vdW-DF2": -4.24, "r²SCAN+rVV10": -4.63, "optB88-vdW": -4.15, "RPBE": -3.03, "range": "1.60 eV, 40% of their mean size (0.48 eV without RPBE)", "signs": "agree"}, "desorption": {"about": "Whole, by detailed balance with an ideal gas, assuming that every collision sticks with no barrier, on 15 sites a nm². It may react sooner. The adsorbate's atoms vibrate harmonically on a rigid slab, with imaginary modes and those under 50 cm⁻¹ raised to that, which understates the entropy of what is loosely bound.", "°C": [200, 300, 400], "rev-vdW-DF2_zero_point_change_on_adsorbing_eV": -0.05, "free_energy_of_adsorption_at_10_Pa_eV": {"rev-vdW-DF2": [-1.48, -1.22, -0.96], "r²SCAN+rVV10": [-1.79, -1.53, -1.28], "optB88-vdW": [-1.34, -1.08, -0.82], "RPBE": [-0.4, -0.14, 0.11]}, "log10_rate_constant_per_s": {"rev-vdW-DF2": [-12.0, -7.0, -3.5], "r²SCAN+rVV10": [-15.3, -9.8, -5.9], "optB88-vdW": [-10.5, -5.8, -2.5], "RPBE": [-0.5, 2.5, 4.5], "range": [14.8, 12.3, 10.4], "range_without_RPBE": [4.8, 4.0, 3.4]}}, "in_rev-vdW-DF2": {"bonded": "Br to 1 Mo (×2); Si to 4 Mo; H to 1 Mo (×2)", "bonds_to_the_slab_Å": {"Br1–Mo(s)": [2.94], "Si2–Mo(s)": [2.46, 2.46, 2.89, 2.89], "H3–Mo(s)": [1.84], "H4–Mo(s)": [1.84], "Br5–Mo(s)": [2.96]}, "own_bonds_Å": {"Br1–Si2": 2.35, "Si2–H3": 1.72, "Si2–H4": 1.72, "Si2–Br5": 2.35}, "bader_charge_e": -0.79, "bader_charges_e": {"Br1": -0.59, "Si2": 1.37, "H3": -0.49, "H4": -0.49, "Br5": -0.59}, "work_function_eV": {"clean": 4.84, "with_it": 4.78}, "d_band_centre_of_the_bonded_atoms_when_clean_eV": -0.21, "largest_move_of_a_slab_atom_Å": 0.12, "wavenumbers_cm-1": "28 48 56 58 89 152 255 324 370 506 516 964 1004 1492 1494", "poses_and_their_eV_above_it_on_the_structures_mesh": [["Br to 1 Mo (×2); Si to 4 Mo; H to 1 Mo (×2)", 0.0], ["Br to 1 Mo; Br to 2 Mo", 1.91]], "structure_Å": "Br1 0.00 0.00 3.03; Si2 -1.66 1.17 1.84; H3 -0.67 2.57 1.83; H4 -2.65 -0.23 1.83; Br5 -3.31 2.35 3.04; Mo(s) 0.22 -0.16 0.10; Mo(s) -2.59 -0.15 -0.01; Mo(s) -3.54 2.50 0.10; Mo(s) -0.73 2.49 -0.01"}, "doubts": ["Some of these results are doubtful; see the notes after them."], "notes_on_the_results": {"doubts": ["In DFT 2 of its 5 starts didn't stay whole, and the lowest of those became SiH2* + 2 Br*, so this minimum may be a high and short-lived one, whose energy is no guide to how strongly the face binds it."]}, "run_times": ["a search for a fragment's poses with the learned potential PET-MAD (69 atoms): 376 s on 16 vCPUs (Intel Xeon).", "relaxations with a learned potential, and not DFT (69 atoms): 25 s on one shared H100.", "rev-vdW-DF2 relaxation of a slab, 6 runs (64 to 69 atoms): 29 to 653 s each on 16 vCPUs (AMD EPYC, Intel Xeon).", "rev-vdW-DF2 single point on a slab, with a search for lower electronic states, 3 runs (64 to 69 atoms): 20 to 309 s each on 16 vCPUs (AMD EPYC).", "r²SCAN+rVV10 single point on a slab, with a search for lower electronic states, 2 runs (64 to 69 atoms): 166 to 267 s each on 16 vCPUs (AMD EPYC, Intel Xeon).", "optB88-vdW single point on a slab, with a search for lower electronic states, 2 runs (64 to 69 atoms): 41 to 50 s each on 16 vCPUs (AMD EPYC).", "RPBE single point on a slab, with a search for lower electronic states, 2 runs (64 to 69 atoms): 45 to 103 s each on 16 vCPUs (AMD EPYC, Intel Xeon).", "rev-vdW-DF2 force constants of an adsorbate by finite differences in the DFT code (69 atoms): 340 s on 16 vCPUs (AMD EPYC)."]}